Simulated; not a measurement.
{"material": "amorphous SiO₂/largely crystalline HfO₂ with an oxide layer of 75% Pa and 25% Eu", "family": "dipole layers between amorphous silica and largely crystalline hafnia", "design": {"dopant": "Pa", "codopant": "Eu", "share": 25}, "added_cations_1e14_per_cm2": {"Eu": 1.81, "Pa": 5.44}, "method": "Learned potentials made this structure. NEP89 quenched the two films, and PET-MAD relaxed them, and then, with every mass set to 25 u, melted the middle of the stack at 5000 K, held it at 3200 K for 4.5 ps, cooled it to 1400 K in 9 ps and then to 100 K, and relaxed it. r²SCAN in VASP at 420 eV (PAW, Γ point, dipole correction) then relaxed it for up to 12 steps, towards 0.12 eV/Å. Atoms tagged 0 stayed where the potentials put them, and those tagged 2 moved as one body. A threshold shift is the vacuum step of a blank, which is the same stack with a layer of HfO₂, less this stack's. The learned potential is poor for open 4f shells, so it melted Y in place of Eu, and only the DFT relaxation tells the two apart. There Eu is trivalent, with its 4f electrons held in the core, so their levels are left out of the gap. Our DFT code has no PAW file of Eu, Gd or Yb with 4f in the core, so VASP calculated these cells. The undoped ones are our DFT code's.", "check_against_measurements": "This method missed its check: for six elements, differences between mean shifts were 0.32 V off, where 0.25 was allowed and predicting no change gives 0.44. That supports a large change's direction, and not its size. The other quantities are unchecked. No measured shift was compared for Eu. No measured shift was compared for Pa.", "limits": "There is no silicon channel, gate metal or fixed charge, and the layer was put at the interface by hand. The potentials have no explicit long-range electrostatics. PET-MAD's energies favour large dipoles more than r²SCAN's do, so it probably exaggerates differences between layers. The slab's free faces can set its gap. The melt's height is fixed by an assumed volume for each oxide, which the added thickness mostly repeats.", "note": "This is one small glass. Its step scatters from glass to glass by 0.6 to 1.2 V, depending on the layer, so only the mean of many is a prediction. A state's shares are of its weight inside VASP's PAW spheres, and another division would give other shares.", "zero_of_the_shifts": "The blank only adds HfO₂ to HfO₂, which should shift nothing, yet its vacuum step lies 0.26 ± 0.05 V from that of the stack with no layer, for an unknown cause. So the zero of these shifts is unsure by about that much, and those from the blank were mostly more negative than the measured ones.", "threshold_shift_of_all_cells_V": {"mean": -0.34, "standard_error": 0.055, "cells": 128, "mean_from_the_stack_with_no_layer": -0.075}, "r2SCAN": {"vacuum_step_hafnia_less_silica_eV": -0.873, "slab_gap_eV": 3.017, "highest_filled_state_shares": {"O": 0.7, "Si": 0.0, "Hf": 0.01, "Pa": 0.29, "Eu": 0.0}, "lowest_empty_state_shares": {"O": 0.01, "Si": 0.0, "Hf": 0.0, "Pa": 0.99, "Eu": 0.0}, "threshold_shift_V": -0.143, "largest_force_left_eV_per_angstrom": 0.334, "dopants": {"Eu": {"effective_coordination_number": 5.99, "oxygen_bond_angstrom": 2.323, "share_of_its_oxygens_on_Si": 0.0, "share_of_its_oxygens_on_Hf": 0.62}, "Pa": {"effective_coordination_number": 4.99, "oxygen_bond_angstrom": 2.151, "share_of_its_oxygens_on_Si": 0.38, "share_of_its_oxygens_on_Hf": 0.35}}, "Si_O_Si_bridges": 43, "oxygens_on_one_Si": 10, "O_O_bonds": 0}, "structure_from_the_learned_potentials": {"cell_angstrom": [10.5, 10.5, 30.0], "elements": "O Si O O O Si Si Si Si O O Si O O O O Si O O O O O O Si O Si O O O O O Si O O O O Si O O Si O O Si O Si Si O O O Si Si Si Si O Si Si O Si O O O Si Si O O O O O O O O O O Hf O O O Hf Hf Hf O O O Hf O O O O Hf Hf Hf Hf O Hf Hf O O O O O Hf Hf O O O Hf Hf Hf O O O O O O O Hf O O O O O O O Hf O O Hf Hf Hf O O Hf O O O O Hf O O O O O O Hf Pa Eu O O Pa O Pa O O O O Pa O O Eu O Pa O O O O O O O O Pa", "tags": "10011101111111000001100011010111011110101011100001010001110100000111000122221112212121111111212211222121222122221112111221121212211122112211221211111111111111111111111111", "positions_angstrom": [[4.828, 10.094, 12.09], [4.524, 10.298, 5.957], [1.972, 4.996, 6.503], [3.366, 0.067, 9.996], [2.215, 0.091, 16.903], [1.688, 1.884, 13.53], [3.104, 3.962, 7.073], [10.239, 3.766, 12.508], [5.766, 8.987, 11.287], [0.666, 7.926, 10.595], [4.3, 3.84, 16.333], [0.745, 8.658, 12.017], [6.276, 2.77, 12.659], [5.164, 5.108, 12.633], [4.598, 0.019, 7.595], [3.506, 0.895, 5.294], [0.924, 6.164, 6.968], [7.426, 4.479, 6.35], [9.435, 8.549, 8.667], [9.392, 3.56, 13.889], [4.816, 3.477, 10.6], [1.912, 10.171, 6.899], [0.801, 6.593, 8.537], [9.848, 1.529, 6.301], [0.583, 5.137, 12.553], [2.037, 9.171, 16.107], [3.828, 8.836, 5.733], [8.389, 0.75, 15.664], [4.62, 3.964, 6.406], [1.777, 5.094, 17.382], [4.564, 6.009, 10.227], [10.205, 7.348, 9.471], [3.237, 8.404, 8.252], [7.114, 4.752, 10.949], [2.31, 7.886, 17.044], [2.897, 6.378, 12.373], [3.272, 10.478, 11.637], [7.57, 10.186, 7.55], [4.718, 1.483, 17.907], [2.565, 8.672, 6.777], [2.856, 1.17, 12.62], [9.697, 3.078, 6.708], [5.896, 3.978, 11.732], [5.252, 7.667, 12.098], [4.406, 6.288, 11.842], [2.15, 1.126, 6.177], [9.974, 0.565, 7.614], [9.91, 5.659, 6.584], [6.497, 2.114, 6.937], [4.694, 4.587, 9.423], [7.138, 0.727, 6.367], [8.586, 10.267, 11.522], [8.919, 4.444, 7.056], [8.658, 4.427, 8.675], [4.135, 9.626, 8.88], [8.561, 4.851, 10.224], [5.384, 8.989, 9.714], [1.55, 6.193, 13.278], [6.092, 4.233, 8.552], [2.199, 9.344, 11.989], [2.488, 2.455, 7.073], [8.942, 10.105, 8.432], [6.124, 3.7, 7.009], [1.508, 7.546, 6.294], [8.492, 1.073, 5.522], [9.442, 3.832, 11.108], [8.754, 0.202, 9.945], [9.106, 6.388, 10.19], [3.309, 4.565, 8.538], [6.03, 0.002, 5.421], [0.724, 1.404, 5.444], [0.768, 2.534, 12.38], [3.638, 2.718, 22.888], [5.388, 3.834, 23.169], [0.141, 5.244, 22.688], [5.381, 5.205, 24.638], [0.035, 4.111, 19.105], [7.1, 0.136, 20.59], [7.211, 5.549, 20.529], [7.141, 1.251, 24.279], [7.138, 10.494, 22.697], [8.899, 1.332, 20.805], [1.887, 10.455, 24.651], [5.49, 2.796, 19.306], [7.135, 7.968, 22.88], [5.298, 1.34, 20.628], [1.914, 9.322, 21.058], [8.858, 9.686, 17.64], [1.943, 7.969, 19.252], [3.724, 10.436, 20.626], [0.106, 5.567, 20.565], [1.742, 2.937, 19.216], [3.626, 5.245, 22.688], [8.907, 2.746, 19.338], [8.892, 3.833, 23.172], [8.885, 5.208, 24.639], [1.703, 2.594, 17.144], [5.442, 4.082, 20.998], [8.893, 10.455, 24.649], [5.388, 10.456, 24.652], [5.386, 9.086, 23.179], [3.663, 5.377, 20.517], [3.635, 10.494, 22.695], [5.429, 9.401, 21.175], [0.14, 2.718, 22.89], [3.632, 6.496, 24.273], [1.888, 3.835, 23.176], [0.227, 0.199, 20.539], [0.14, 10.496, 22.691], [0.134, 7.97, 22.883], [5.392, 2.398, 24.699], [1.88, 7.648, 24.703], [8.816, 4.075, 20.983], [5.448, 6.575, 20.461], [3.66, 3.756, 19.15], [3.639, 1.249, 24.279], [9.359, 2.815, 17.122], [7.496, 6.794, 18.706], [4.46, 6.848, 14.868], [1.891, 2.398, 24.706], [5.386, 7.646, 24.701], [3.523, 6.576, 18.845], [7.217, 1.515, 18.899], [7.133, 6.498, 24.268], [7.143, 4.098, 18.918], [7.131, 5.244, 22.684], [5.391, 7.755, 18.674], [8.886, 9.086, 23.175], [0.14, 1.247, 24.279], [5.46, 6.224, 17.293], [1.922, 6.594, 20.772], [8.986, 8.201, 19.163], [7.142, 2.719, 22.885], [8.882, 7.648, 24.7], [6.857, 9.275, 19.112], [1.848, 4.089, 20.985], [1.884, 9.086, 23.176], [3.634, 7.969, 22.889], [0.07, 1.534, 18.965], [0.098, 6.923, 18.985], [1.885, 5.206, 24.65], [8.889, 2.399, 24.706], [8.923, 9.343, 20.89], [0.134, 6.5, 24.273], [3.651, 1.897, 16.123], [6.796, 0.029, 17.148], [0.449, 9.193, 15.763], [7.33, 9.199, 11.512], [3.458, 5.896, 16.391], [8.222, 0.932, 12.556], [10.311, 0.504, 16.617], [0.717, 1.202, 14.659], [2.578, 2.866, 14.472], [7.003, 8.848, 14.676], [3.048, 9.307, 14.843], [5.137, 8.935, 14.659], [1.758, 5.689, 14.805], [9.369, 5.557, 16.314], [7.306, 5.181, 16.943], [9.961, 9.624, 12.087], [7.553, 2.121, 14.214], [6.992, 3.47, 15.572], [5.342, 8.889, 16.891], [0.77, 7.614, 13.24], [0.406, 9.395, 19.04], [3.742, 9.091, 19.171], [2.148, 1.304, 20.342], [5.466, 0.788, 15.244], [8.877, 6.66, 20.833], [0.256, 4.176, 16.205]]}, "structure_after_r2SCAN": {"cell_angstrom": [10.5, 10.5, 30.0], "elements": "O Si O O O Si Si Si Si O O Si O O O O Si O O O O O O Si O Si O O O O O Si O O O O Si O O Si O O Si O Si Si O O O Si Si Si Si O Si Si O Si O O O Si Si O O O O O O O O O O Hf O O O Hf Hf Hf O O O Hf O O O O Hf Hf Hf Hf O Hf Hf O O O O O Hf Hf O O O Hf Hf Hf O O O O O O O Hf O O O O O O O Hf O O Hf Hf Hf O O Hf O O O O Hf O O O O O O Hf Pa Eu O O Pa O Pa O O O O Pa O O Eu O Pa O O O O O O O O Pa", "tags": "10011101111111000001100011010111011110101011100001010001110100000111000122221112212121111111212211222121222122221112111221121212211122112211221211111111111111111111111111", "positions_angstrom": [[4.844, 9.981, 12.032], [4.524, 10.298, 5.957], [1.972, 4.996, 6.503], [3.411, 0.085, 9.99], [3.128, 0.43, 16.531], [2.07, 2.131, 13.431], [3.104, 3.962, 7.073], [10.626, 3.971, 12.403], [5.884, 9.053, 11.172], [0.71, 7.982, 10.602], [4.83, 4.177, 15.975], [0.777, 8.744, 12.018], [6.346, 2.816, 12.841], [5.301, 5.156, 12.581], [4.598, 0.019, 7.595], [3.506, 0.895, 5.294], [0.924, 6.164, 6.968], [7.426, 4.479, 6.35], [9.435, 8.549, 8.667], [9.647, 3.789, 13.682], [4.886, 3.479, 10.641], [1.912, 10.171, 6.899], [0.801, 6.593, 8.537], [9.848, 1.529, 6.301], [1.1, 5.226, 12.665], [2.861, 9.439, 15.906], [3.828, 8.836, 5.733], [9.099, 1.142, 15.62], [4.62, 3.964, 6.406], [2.62, 5.383, 17.258], [4.693, 6.015, 10.158], [10.237, 7.385, 9.482], [3.237, 8.404, 8.252], [7.31, 4.562, 11.001], [3.143, 8.232, 16.946], [3.216, 6.768, 12.264], [3.352, 10.552, 11.633], [7.57, 10.186, 7.55], [5.564, 1.881, 17.611], [2.565, 8.672, 6.777], [3.225, 1.335, 12.59], [9.697, 3.078, 6.708], [6.001, 3.929, 11.774], [5.717, 7.628, 11.911], [4.684, 6.381, 11.754], [2.15, 1.126, 6.177], [9.974, 0.565, 7.614], [9.91, 5.659, 6.584], [6.497, 2.114, 6.937], [4.712, 4.561, 9.425], [7.138, 0.727, 6.367], [8.701, 10.439, 11.497], [8.919, 4.444, 7.056], [8.658, 4.427, 8.675], [4.135, 9.626, 8.88], [8.689, 4.886, 10.215], [5.467, 9.038, 9.622], [1.972, 6.437, 13.268], [6.092, 4.233, 8.552], [2.089, 9.66, 11.997], [2.488, 2.455, 7.073], [8.942, 10.105, 8.432], [6.124, 3.7, 7.009], [1.508, 7.546, 6.294], [8.492, 1.073, 5.522], [9.863, 4.108, 10.995], [8.831, 0.254, 9.91], [9.085, 6.466, 10.174], [3.309, 4.565, 8.538], [6.03, 0.002, 5.421], [0.724, 1.404, 5.444], [1.114, 2.697, 12.261], [4.521, 2.996, 22.681], [6.271, 4.113, 22.963], [1.024, 5.523, 22.481], [6.264, 5.484, 24.432], [0.922, 4.371, 18.956], [7.964, 0.387, 20.393], [8.085, 5.795, 20.35], [8.024, 1.53, 24.072], [8.021, 10.773, 22.49], [9.773, 1.587, 20.609], [2.77, 10.734, 24.444], [6.353, 3.059, 19.103], [8.018, 8.247, 22.673], [6.135, 1.581, 20.375], [2.767, 9.585, 20.85], [9.648, 9.881, 17.455], [2.815, 8.269, 19.092], [4.595, 10.695, 20.446], [0.991, 5.838, 20.39], [2.618, 3.211, 19.059], [4.509, 5.524, 22.481], [9.766, 3.025, 19.168], [9.774, 4.112, 22.966], [9.767, 5.487, 24.433], [2.547, 2.857, 17.011], [6.318, 4.327, 20.808], [9.776, 10.734, 24.442], [6.271, 10.735, 24.446], [6.268, 9.365, 22.973], [4.536, 5.64, 20.333], [4.518, 10.772, 22.489], [6.301, 9.675, 20.991], [1.023, 2.997, 22.683], [4.514, 6.775, 24.066], [2.771, 4.114, 22.969], [1.083, 0.467, 20.329], [1.022, 10.774, 22.485], [1.017, 8.248, 22.676], [6.275, 2.677, 24.492], [2.763, 7.927, 24.496], [9.697, 4.349, 20.803], [6.312, 6.809, 20.273], [4.527, 4.041, 18.973], [4.522, 1.528, 24.072], [10.144, 3.223, 16.989], [8.356, 7.044, 18.526], [5.394, 7.05, 14.727], [2.774, 2.677, 24.499], [6.269, 7.924, 24.494], [4.38, 6.863, 18.652], [8.077, 1.763, 18.743], [8.016, 6.777, 24.062], [8.017, 4.337, 18.785], [8.014, 5.523, 22.477], [6.271, 7.96, 18.503], [9.769, 9.365, 22.969], [1.023, 1.526, 24.073], [6.31, 6.335, 17.189], [2.811, 6.846, 20.577], [9.844, 8.422, 18.995], [8.025, 2.998, 22.678], [9.764, 7.927, 24.493], [7.673, 9.506, 18.939], [2.734, 4.347, 20.807], [2.767, 9.365, 22.969], [4.516, 8.248, 22.682], [0.912, 1.806, 18.764], [0.975, 7.218, 18.854], [2.768, 5.485, 24.443], [9.772, 2.678, 24.499], [9.794, 9.605, 20.675], [1.017, 6.779, 24.066], [4.384, 2.21, 15.859], [7.493, 0.247, 16.974], [1.255, 9.464, 15.678], [7.345, 9.53, 11.596], [4.303, 6.252, 16.314], [8.573, 1.272, 12.362], [11.012, 0.713, 16.544], [1.146, 1.424, 14.57], [2.892, 3.186, 14.352], [7.811, 9.335, 14.684], [3.806, 9.313, 14.599], [5.94, 9.101, 14.45], [2.482, 6.042, 14.749], [10.282, 5.834, 16.071], [8.232, 5.32, 16.732], [9.92, 9.592, 12.121], [8.014, 2.304, 14.14], [7.484, 3.558, 15.603], [6.056, 8.99, 16.692], [0.981, 7.718, 13.24], [1.267, 9.702, 18.797], [4.63, 9.352, 19.009], [3.012, 1.552, 20.123], [6.122, 0.977, 15.044], [9.74, 6.92, 20.634], [1.176, 4.443, 16.067]]}, "run_times": ["melt and quench of 2 cells with the learned potential PET-MAD, 64 runs (170 atoms): 2,748 to 5,863 s each on 4 vCPUs (AMD EPYC, Intel Xeon).", "r²SCAN relaxation in VASP, 128 runs (170 atoms): 1,240 to 6,112 s each on 16 vCPUs (AMD EPYC, Intel Xeon).", "HSE06 single point in VASP, 4 runs (170 atoms): 1,778 to 3,280 s each on 16 vCPUs (AMD EPYC)."]}